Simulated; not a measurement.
{"material": "GaN with Sc on 37.5% of the cation sites, stress-free", "series": ["GaN with n Sc on cation sites, in a cell of 48 formula units, stress-free: the number n changes"], "method": "Plane-wave PAW DFT in our DFT code, with static nuclei, in a neutral periodic cell of 48 formula units, Ga30Sc18N48. Structures were searched with the learned potential PET-MAD, which also proposed the steps, and relaxed on r²SCAN+rVV10's forces at the k-point (¼, ¼, ¼). Values in r²SCAN, PBEsol and LDA are each relaxed again in that functional, on its own lattice, and HSE06's are single points on the r²SCAN+rVV10 structures. Energies, gaps and charges are taken on four k-points that include Γ, after a search for lower electronic states, which also tries spin in the main method, and in the others if the gap is narrow. A gap is between the last filled and the first empty level there, a defect's included. The smooth cutoff is centred at 570 eV, or 510 eV in HSE06. The cell's size and c/a are free, and it keeps its hexagonal shape. The cations are in one fixed quasi-random arrangement. Coordinations are Hoppe's effective ones, with their weighted bond lengths. The dopants' and vacancies' sites aren't searched again in the reversed state, so it can differ in energy. Uniform reversal is a climbing elastic band on which the columns of atoms along c are held in step. The atoms are otherwise free. A barrier is its top over the starting state. That top wasn't tested for a second unstable direction, so a lower way may lie beside it. The polarisation is half the charge that a reversal moves along c, by Berry phases. Those phases, and the images' and the reversed state's energies, are at (¼, ¼, ¼). The steepest slope is the field along c at which the band's own path would run downhill throughout. Nothing is relaxed in a field, so it only estimates the intrinsic coercive field. Real films switch by nuclei and moving walls, at lower fields. The free path holds no atoms, and its barrier depends on the cell's size. It was searched with PET-MAD, on which its way between the saddles rests. The other methods have only the saddle that is highest in the main one.", "known_errors": ["The checks against measurements give mean differences, for r²SCAN+rVV10 unless another method is named. Our marks were set beforehand. A value's is in brackets, and changes between compositions or stresses have to be within 50% of their size, with 80% going the right way.", "The polarisation, against the remanent one of AlScN, AlBN, AlYN, AlGdN, GaScN and ZnMgO films: 7% off on 15 values (mark 10%); the changes are 37% off; 6 of 6 go the right way. This met our marks.", "The steepest slope of a uniform reversal's energy against its polarisation, in stress-free cells, against alloy films' coercive fields: 4.0 times as large on 9 values (mark 50%). This missed our marks. In clamped AlScN it's 6 times. Films switch by nuclei and moving walls.", "That slope's relative changes, against those of coercive fields: the changes are 39% off; 12 of 14 go the right way. This met our marks.", "Barriers have no measured values. Other dopants weren't checked, nor the effects of vacancies.", "VASP's r²SCAN+rVV10 differs by 1% on 6 barriers (of 228 meV per formula unit on average).", "In undoped crystals, on 24 barriers (of 409 meV per formula unit on average), the differences from the RPA are 3% for r²SCAN+rVV10, 4% for r²SCAN, 8% for PBEsol, 4% for LDA and 2% for HSE06.", "The free path is searched twice, the second time harder, and the lower sound one is kept. ", "Our DFT code warns that the Berry phases' mesh is coarse, but 2×2×4 k-points changed 7 polarisations by 0.2% at most.", "Another quasi-random arrangement of the dopants changed 12 uniform barriers by 4% on average, and 19 meV per formula unit at most."], "starting_state": {"r²SCAN+rVV10": {"a_A": 3.315, "c_A": 5.191, "c_over_a": 1.566, "mean_u": 0.3878, "least_and_most_buckling_of_a_column_A": [0.46, 0.65], "volume_per_cation_site_A3": 24.7, "by_element": {"Ga": {"coordination": 4.0, "bond_A": 1.962, "bader_charge_e": 1.64}, "Sc": {"coordination": 4.0, "bond_A": 2.076, "bader_charge_e": 1.89}, "N": {"coordination": 3.9, "bond_A": 1.997, "bader_charge_e": -1.73}}}, "gap_eV": {"r²SCAN+rVV10": 2.97, "HSE06": 3.77}}, "uniform_reversal": {"by the layered hexagonal structure": {"motion": "Each buckled layer flattens, and buckles the other way.", "barrier_meV_per_formula_unit": {"r²SCAN+rVV10": 166.1, "r²SCAN": 178.3, "PBEsol": 148.9, "LDA": 145.9, "HSE06": 176.1}, "polarisation_uC_per_cm2": {"r²SCAN+rVV10": 114.2, "r²SCAN": 114.5, "PBEsol": 114.5, "LDA": 116.1}, "steepest_slope_as_a_field_there_and_back_MV_per_cm": {"r²SCAN+rVV10": [16.0, 16.0], "r²SCAN": [16.8, 16.8], "PBEsol": [14.3, 14.3], "LDA": [14.3, 14.3]}, "reversed_state's_energy_meV_per_formula_unit": {"r²SCAN+rVV10": -0.8, "r²SCAN": -0.7, "PBEsol": -0.7, "LDA": -0.8}, "r²SCAN+rVV10": {"anions'_mean_travel_against_the_cations_A": 1.164, "effective_charge_of_an_anion_over_that_travel_e": -3.02, "images": {"charge_switched_uC_per_cm2": [0.0, 6.8, 16.2, 29.0, 47.7, 75.4, 114.0, 151.8, 180.1, 199.1, 212.1, 221.5, 228.4], "energy_meV_per_formula_unit": [0.0, 6.9, 26.3, 57.6, 100.2, 144.5, 165.7, 145.5, 100.9, 57.4, 25.7, 6.2, -0.8], "largest_force_left_eV_per_A": 0.04}}, "top": {"r²SCAN+rVV10": {"a_A": 3.469, "c_A": 4.529, "c_over_a": 1.306, "mean_u": 0.4998, "least_and_most_buckling_of_a_column_A": [0.0, 0.01], "volume_per_cation_site_A3": 23.6, "by_element": {"Ga": {"coordination": 4.1, "bond_A": 2.007, "bader_charge_e": 1.67}, "Sc": {"coordination": 4.7, "bond_A": 2.125, "bader_charge_e": 1.9}, "N": {"coordination": 4.3, "bond_A": 2.049, "bader_charge_e": -1.75}}}, "gap_eV": {"r²SCAN+rVV10": 2.08, "HSE06": 2.83}}}}, "lowest_free_path_found": {"search": "PET-MAD relaxed 10 paths, towards 1 reversed state. The one that was kept, by its r²SCAN+rVV10 top, began as the route by the layered hexagonal structure, taken by single columns. It has 18 high summits in PET-MAD, of which r²SCAN+rVV10 refined 2.", "barrier_meV_per_formula_unit": {"r²SCAN+rVV10": 77.3, "r²SCAN": 73.8, "PBEsol": 72.2, "LDA": 75.8, "HSE06": 71.9}, "r²SCAN+rVV10": {"barrier_eV_per_cell": 3.71, "barrier_over_the_lowest_uniform_one": 0.47, "columns_at_the_top": {"under a fifth of the way": 8, "on their way": 1, "over four fifths of the way": 15}}, "top": {"r²SCAN+rVV10": {"a_A": 3.339, "c_A": 5.187, "c_over_a": 1.554, "mean_u": 0.5325, "least_and_most_buckling_of_a_column_A": [-0.65, 0.63], "volume_per_cation_site_A3": 25.04, "by_element": {"Ga": {"coordination": 3.9, "bond_A": 1.956, "bader_charge_e": 1.64}, "Sc": {"coordination": 4.0, "bond_A": 2.08, "bader_charge_e": 1.89}, "N": {"coordination": 3.8, "bond_A": 1.994, "bader_charge_e": -1.74}}}, "gap_eV": {"r²SCAN+rVV10": 2.56, "HSE06": 3.34}}}, "changes": {"from": "GaN, stress-free", "the barrier to uniform reversal by the layered hexagonal structure, in meV per formula unit": {"r²SCAN+rVV10": -324.1, "r²SCAN": -317.1, "PBEsol": -319.2, "LDA": -341.1, "HSE06": -313.6, "methods_agree_on_the_sign": "yes"}, "the barrier on the lowest free path found, in meV per formula unit": {"r²SCAN+rVV10": -48.9, "r²SCAN": -46.2, "PBEsol": -46.3, "LDA": -50.8, "HSE06": -44.5, "methods_agree_on_the_sign": "yes"}, "the polarisation that reverses by the layered hexagonal structure, in μC/cm²": {"r²SCAN+rVV10": -20.0, "r²SCAN": -19.0, "PBEsol": -19.2, "LDA": -20.5, "methods_agree_on_the_sign": "yes"}}, "r²SCAN+rVV10_structure_at_the_top_by_the_layered_hexagonal_structure": {"cell_A": [[10.406, 0.0, 0.0], [0.0, 12.016, 0.0], [0.0, 0.0, 9.059]], "fractional_positions": {"Ga": "0.9993 0.0091 0.9681; 0.1662 0.2504 0.9710; 0.9941 0.0032 0.4743; 0.1616 0.2507 0.4718; 0.9945 0.1714 0.7197; 0.1591 0.4166 0.7182; 0.9981 0.6702 0.2185; 0.1613 0.9180 0.2250; 0.9925 0.4985 0.4674; 0.9960 0.6671 0.7202; 0.1609 0.9206 0.7181; 0.3357 0.1656 0.2220; 0.5003 0.4092 0.2283; 0.5069 0.2469 0.4776; 0.3366 0.4967 0.9715; 0.5023 0.7441 0.9713; 0.5035 0.9188 0.2230; 0.5045 0.9166 0.7228; 0.8332 0.2507 0.9745; 0.6660 0.1618 0.2226; 0.6727 0.0018 0.4744; 0.8308 0.2489 0.4707; 0.6729 0.1651 0.7254; 0.8348 0.4163 0.7218; 0.6631 0.4996 0.9728; 0.8365 0.9163 0.2220; 0.6725 0.4973 0.4733; 0.8338 0.7499 0.4704; 0.6750 0.6678 0.7207; 0.8364 0.9195 0.7206", "Sc": "0.9991 0.1622 0.2239; 0.1677 0.4136 0.2212; 0.9984 0.4987 0.9676; 0.1618 0.7557 0.9710; 0.1562 0.7524 0.4720; 0.3310 0.9969 0.9723; 0.5039 0.2509 0.9762; 0.3341 0.0033 0.4707; 0.3293 0.1711 0.7216; 0.5088 0.4164 0.7202; 0.3365 0.6661 0.2220; 0.3327 0.4933 0.4738; 0.5084 0.7542 0.4774; 0.3336 0.6658 0.7241; 0.6711 0.9986 0.9709; 0.8259 0.4136 0.2228; 0.8334 0.7545 0.9678; 0.6680 0.6643 0.2227", "N": "0.9980 0.9934 0.2232; 0.1757 0.2418 0.2240; 0.9961 0.1675 0.4732; 0.1524 0.4134 0.4675; 0.9983 0.0060 0.7192; 0.1525 0.2558 0.7187; 0.9995 0.1730 0.9704; 0.1750 0.4134 0.9724; 0.9963 0.5089 0.2159; 0.1610 0.7541 0.2214; 0.9884 0.6601 0.4731; 0.1548 0.9251 0.4712; 0.9978 0.5012 0.7197; 0.1583 0.7552 0.7211; 0.9983 0.6670 0.9661; 0.1545 0.9262 0.9717; 0.3345 0.9995 0.2227; 0.5009 0.2441 0.2252; 0.3339 0.1773 0.4765; 0.5128 0.4096 0.4775; 0.3326 0.9937 0.7211; 0.5115 0.2440 0.7276; 0.3266 0.1697 0.9670; 0.5003 0.4223 0.9700; 0.3427 0.4924 0.2291; 0.5022 0.7591 0.2277; 0.3323 0.6678 0.4732; 0.5117 0.9259 0.4758; 0.3251 0.4924 0.7156; 0.5117 0.7508 0.7199; 0.3378 0.6613 0.9714; 0.5012 0.9037 0.9695; 0.6690 0.9979 0.2236; 0.8235 0.2428 0.2253; 0.6695 0.1647 0.4735; 0.8332 0.4130 0.4729; 0.6706 0.0005 0.7215; 0.8320 0.2519 0.7197; 0.6774 0.1686 0.9741; 0.8233 0.4127 0.9717; 0.6543 0.4930 0.2242; 0.8396 0.7554 0.2198; 0.6772 0.6607 0.4696; 0.8338 0.9160 0.4740; 0.6800 0.5068 0.7214; 0.8346 0.7540 0.7187; 0.6621 0.6612 0.9735; 0.8454 0.9247 0.9686"}}, "run_times": ["one route's r²SCAN+rVV10 relaxations and elastic bands in our DFT code, with starts and steps from PET-MAD (96 atoms): 769 s on 4 vCPUs (AMD EPYC).", "a search for paths with PET-MAD, and its r²SCAN+rVV10 saddles in our DFT code (96 atoms): 3,537 s on 8 vCPUs (AMD EPYC).", "a search for paths with PET-MAD, and its r²SCAN+rVV10 saddles in our DFT code (96 atoms): 3,398 s on 16 vCPUs (AMD EPYC).", "r²SCAN+rVV10 single points in our DFT code, with a search for lower electronic states and Bader charges (96 atoms): 606 s on 8 vCPUs (AMD EPYC).", "the phases, bands and saddle relaxed again in r²SCAN, in our DFT code, with steps from PET-MAD (96 atoms): 1,073 s on 4 vCPUs (AMD EPYC).", "r²SCAN single points in our DFT code, with a search for lower electronic states (96 atoms): 401 s on 8 vCPUs (AMD EPYC).", "the phases, bands and saddle relaxed again in PBEsol, in our DFT code, with steps from PET-MAD (96 atoms): 416 s on 4 vCPUs (AMD EPYC).", "PBEsol single points in our DFT code, with a search for lower electronic states (96 atoms): 79 s on 8 vCPUs (AMD EPYC).", "the phases, bands and saddle relaxed again in LDA, in our DFT code, with steps from PET-MAD (96 atoms): 608 s on 4 vCPUs (AMD EPYC).", "LDA single points in our DFT code, with a search for lower electronic states (96 atoms): 74 s on 8 vCPUs (AMD EPYC).", "HSE06 single points in our DFT code, with a search for lower electronic states (96 atoms): 60 s on one H200.", "r²SCAN+rVV10 single points in our DFT code, with a search for lower electronic states and Berry phases (96 atoms): 419 s on 8 vCPUs (AMD EPYC).", "r²SCAN single points in our DFT code, with a search for lower electronic states and Berry phases (96 atoms): 390 s on 8 vCPUs (AMD EPYC).", "PBEsol single points in our DFT code, with a search for lower electronic states and Berry phases (96 atoms): 108 s on 8 vCPUs (AMD EPYC).", "LDA single points in our DFT code, with a search for lower electronic states and Berry phases (96 atoms): 99 s on 8 vCPUs (AMD EPYC)."]}